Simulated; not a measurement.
{"formula": "Li3CeSc2Se6", "space_group": "C2/m", "property": "electric field gradients and quadrupole couplings", "method": {"name": "r²SCAN", "program": "dft", "known_error": "In our tests on 74 crystals, none a known magnet or with a U, 83 quadrupole couplings lay typically 10% from the measured ones, but small ones can be far off, and in four salts with nearly degenerate d orbitals Fe's Mössbauer splittings were mostly 1.6 to 3 times too large."}, "notes": ["The gradients are for atoms at rest. Vzz is the tensor's principal value of largest size. A coupling is the size of eQVzz/h, for the isotope's tabulated quadrupole moment Q (Stone, IAEA, INDC(NDS)-0833, 2021). A site's number counts its element's sites in the structure's order.", "Spin–orbit coupling is left out, which can move the gradients at and beside Ce. In our tests it moved some heavy elements' by next to nothing, and Bi's in Bi₂Se₃ by over half.", "The gradients are those of the magnetic state, whose order, uneven filling of the orbitals or slight distortion can give a site a gradient or an asymmetry that the structure's symmetry forbids. Where it makes a site's atoms differ, the largest is given. An NQR line leaves out the hyperfine field of that order, which would split it.", "The remaining notes are on the crystal's structure and ground state.", "r²SCAN leaves the 4f electron of trivalent Ce at the Fermi level, which can make an insulator a metal. A partly filled 4f shell has several states in r²SCAN, and a calculation can end in one that is up to 0.1 eV per atom above the lowest.", "Beside the open 4f shell of trivalent Ce, Eu or Yb, the gap in r²SCAN usually opens at the 4f levels, and was 4 to 8 times too narrow in our tests on five oxides.", "r²SCAN can choose the wrong magnetic order, or give one to a crystal that really has none."], "caution": "The crystal's structure or ground state is in some doubt; see the notes after the results.", "values": {"sites": {"Li1": {"Vzz_1e21_V_per_m2": -0.073, "asymmetry": 0.35, "isotope": "7Li", "quadrupole_coupling_size_MHz": 0.071, "highest_NQR_line_MHz": 0.036}, "Li2": {"Vzz_1e21_V_per_m2": 0.037, "asymmetry": 0.18, "isotope": "7Li", "quadrupole_coupling_size_MHz": 0.036, "highest_NQR_line_MHz": 0.018}, "Ce": {"Vzz_1e21_V_per_m2": null}, "Sc": {"Vzz_1e21_V_per_m2": -0.133, "asymmetry": 0.64, "Vzz_axis": "at 19° to its shortest bond (to Se)", "isotope": "45Sc", "quadrupole_coupling_size_MHz": 0.71, "highest_NQR_line_MHz": 0.146}, "Se1": {"Vzz_1e21_V_per_m2": -4.42, "asymmetry": 0.18}, "Se2": {"Vzz_1e21_V_per_m2": -4.26, "asymmetry": 0.38}}}, "structure": {"cell": {"a": 6.923, "b": 11.999, "c": 6.838, "beta": 109.72}, "sites": [["Li", "2a", 0, 0, 0], ["Li", "4g", 0, 0.3315, 0], ["Ce", "2d", 0, 0.5, 0.5], ["Sc", "4h", 0, 0.1668, 0.5], ["Se", "4i", 0.227, 0, 0.7481], ["Se", "8j", 0.2406, 0.1778, 0.2551]], "relaxed_in": "r²SCAN", "starting_structure": "a calculated one from the Alexandria database"}, "ground_state": {"method": "r²SCAN", "program": "dft", "energy_above_hull_meV_per_atom": 16, "magnetic_order": "ferromagnetic", "kind_of_order_is_decided_in_this_method": false}, "notes_on_the_results": {"notes": ["In 10²¹ V/m², Vzz comes out as +3.28 (asymmetry 0.22) at Ce. That isn't given as a value, since the f shell may be partly filled, and this calculation can't be relied on for which of its orbitals are filled.", "The remaining notes are on the crystal's structure and ground state.", "The magnetic order is undecided, since the lowest states are too close to rank with confidence."]}, "run_times": {"this_property": ["r²SCAN single point with electric field gradients (12 atoms, 160 k-points, spin-polarised): 51 s on 16 vCPUs (Intel Xeon)."]}}